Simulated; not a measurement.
{"material": "amorphous TiO₂ on monolayer MoS₂", "family": "amorphous insulators on monolayer channels", "design": {"channel": "MoS2", "host": "Ti", "guest": null, "share": 0.2, "nitrogen": 0}, "what": "one periodic stack of amorphous TiO₂ and monolayer MoS₂, with two interfaces", "formula": "Mo12Ti38H8O80S24", "method": "A stack is periodic, with one perfect trigonal prismatic sheet of 12 formula units between the two faces of a film of the insulator. The film was melted and quenched alone by the learned potential PET-MAD, with every mass set to 25 u, and four hydrogens on each face, which extra anions balance (two H₂O in an oxide). Restraints kept it within 21 Å, the anions apart, and each hydrogen on an anion near its face. That potential, with D3's dispersion, laid the sheet on the film and set the stack's height. Then r²SCAN+rVV10 relaxed its atoms for up to about eight steps at Γ, and r²SCAN at one other k-point lined up the sheet and the film's middle by the potentials at their atoms. The insulator's edges are medians over 6 cells of the glass alone, which PET-MAD quenched and r²SCAN relaxed. They are from PBE0 with 1/ε∞ of exact exchange, in one snapshot of PET-MAD's zero-point and 300 K vibrations. The sheet is cut from the 2H crystal, as r²SCAN+rVV10 relaxes that. Its edges are the free sheet's in HSE06, each moved as spin–orbit coupling moves r²SCAN's. The code is our DFT code, but for the crystal, the spin–orbit shifts and the glass's ε∞, which are VASP's.", "check_against_measurements": {"summary": "This method failed its check, against 20 barriers for holes by photoemission on MoS₂ and WS₂ of one or more layers. A change of insulator was 1.31 eV off (root mean square), where 0.5 was allowed and predicting no change gives 1.28. The values were 1.0 eV off, and the worst, one each of TiO₂ and ZnO, 2.5 eV. Three changes of channel on silica were 0.95 eV off, against 0.57. Six conduction edges by internal photoemission were from 0.4 eV too low to 1.4 eV too high. These figures are from before hydrogen was tethered to the anions in the melt. The channel's gap, which the barrier for electrons subtracts, is unchecked, as are the density, the permittivity and the bonds.", "properties": {}}, "caveats": ["The barriers rest on the dipoles of the film's faces, which the potential and the assumed amount of hydrogen set, and the standard errors leave that out. The potential feels no long-range field, and nothing keeps a film unpolarised. So a stack's barriers are for the film's middle, between faces whose own can differ by 2 eV. An insulator that is grown on a sheet may meet it quite differently, and its screening of the sheet's gap isn't included.", "A stack has a gap if r²SCAN gives it over 0.3 eV at its one k-point. The others are averaged in, and the mean is unsound if they are the majority.", "By our own rule, a cell is partly crystallised if its cations' strongest Bragg peak is over half a perfect crystal's. Glassy ones have 0.15 to 0.4 of it, and some lie between.", "The hybrid's gaps of these glasses can miss those of real films by about 2 eV either way. Silica's is 9.9 eV against a measured 8.9 (Afanas'ev and Stesmans, 2000).", "The quick quench leaves defects in some films, such as molecules of water, or silicon with under four anions."], "against_photoemission": "In this design's mean, the barrier for holes is within 0.1 eV of one group's measured value. In this design's estimate for four sheets, against channels of more than one layer, the barrier for holes is 2.46 eV above one group's measured value. Those two groups' measurements conflict by about 2.5 eV, once the calculated change with thickness is allowed for.", "this_stack": {"electron_barrier_ev": 0.182, "hole_barrier_ev": 2.39, "r2scan_gap_at_one_k_point_ev": 1.393}, "mean_of_all_stacks": {"electron_barrier_ev": 0.47, "hole_barrier_ev": 2.103, "percent_with_a_gap": 100.0}, "partly_crystallised": false, "strongest_bragg_peak_of_the_cations": 0.284, "closest_pair_across_without_hydrogen": {"atoms": "S–O", "angstrom": 2.91}, "hydrogens_on_no_anion": 0, "oxygens_with_two_or_more_hydrogens": 3, "quench_ps": 13.8, "structure_from_learned_potential": {"lattice_angstrom": [[11.0, 0.0, 0.0], [-5.5, 9.526, 0.0], [0.0, 0.0, 24.697]], "sites_fractional": [["Mo", 0.1714, 0.6851, 0.0477], ["S", 0.8385, 0.3521, 0.9849], ["S", 0.8389, 0.3532, 0.1108], ["Mo", 0.3389, 0.02, 0.0478], ["S", 0.0048, 0.6856, 0.9847], ["S", 0.0049, 0.6854, 0.1108], ["Mo", 0.1716, 0.1863, 0.0478], ["S", 0.8384, 0.8528, 0.9852], ["S", 0.8382, 0.8514, 0.1113], ["Mo", 0.3384, 0.5183, 0.0476], ["S", 0.0045, 0.1851, 0.9852], ["S", 0.0062, 0.1869, 0.1111], ["Mo", 0.505, 0.8516, 0.0483], ["S", 0.1716, 0.5185, 0.9847], ["S", 0.1722, 0.519, 0.1106], ["Mo", 0.505, 0.3532, 0.0474], ["S", 0.1715, 0.0195, 0.9848], ["S", 0.172, 0.0199, 0.1107], ["Mo", 0.6721, 0.6854, 0.048], ["S", 0.3377, 0.3521, 0.9846], ["S", 0.3385, 0.3526, 0.1105], ["Mo", 0.8396, 0.0189, 0.0489], ["S", 0.5058, 0.6858, 0.9851], ["S", 0.5048, 0.6846, 0.1108], ["Mo", 0.6721, 0.1863, 0.048], ["S", 0.3386, 0.853, 0.9856], ["S", 0.3377, 0.852, 0.1107], ["Mo", 0.8383, 0.5188, 0.0477], ["S", 0.5055, 0.1866, 0.9849], ["S", 0.5057, 0.1883, 0.11], ["Mo", 0.0046, 0.852, 0.0479], ["S", 0.6724, 0.5196, 0.9847], ["S", 0.6717, 0.5189, 0.1106], ["Mo", 0.0051, 0.352, 0.0479], ["S", 0.674, 0.0186, 0.9865], ["S", 0.6715, 0.0194, 0.1113], ["O", 0.5736, 0.9112, 0.2459], ["O", 0.6368, 0.6865, 0.6763], ["O", 0.5397, 0.0301, 0.8883], ["Ti", 0.9737, 0.1521, 0.7684], ["Ti", 0.6991, 0.0865, 0.7058], ["Ti", 0.8664, 0.3831, 0.6582], ["Ti", 0.8149, 0.394, 0.3702], ["O", 0.8812, 0.5478, 0.6646], ["O", 0.4519, 0.4365, 0.625], ["Ti", 0.4238, 0.3252, 0.5578], ["O", 0.5658, 0.6757, 0.4373], ["O", 0.3612, 0.7029, 0.4965], ["O", 0.2032, 0.8991, 0.6564], ["Ti", 0.7844, 0.0473, 0.5336], ["O", 0.8361, 0.6689, 0.5031], ["Ti", 0.362, 0.7383, 0.3675], ["O", 0.0696, 0.4635, 0.681], ["O", 0.0068, 0.3539, 0.4704], ["O", 0.4487, 0.0413, 0.2141], ["O", 0.3459, 0.0796, 0.3097], ["Ti", 0.1956, 0.025, 0.4775], ["O", 0.6784, 0.5009, 0.7307], ["Ti", 0.0595, 0.9341, 0.6922], ["Ti", 0.1571, 0.4478, 0.7477], ["O", 0.404, 0.2412, 0.7128], ["O", 0.3572, 0.5159, 0.7081], ["O", 0.7855, 0.3068, 0.7264], ["Ti", 0.9678, 0.7036, 0.4447], ["O", 0.5416, 0.2758, 0.5249], ["O", 0.5091, 0.8703, 0.4127], ["Ti", 0.3304, 0.7682, 0.7846], ["O", 0.6646, 0.7591, 0.5321], ["O", 0.2595, 0.2301, 0.5222], ["Ti", 0.2713, 0.146, 0.3575], ["O", 0.6657, 0.2878, 0.6329], ["O", 0.9578, 0.4253, 0.5846], ["Ti", 0.2274, 0.9927, 0.5943], ["O", 0.8605, 0.5309, 0.816], ["O", 0.8528, 0.1772, 0.6542], ["Ti", 0.3719, 0.8192, 0.6345], ["Ti", 0.6908, 0.0554, 0.3892], ["Ti", 0.5596, 0.6234, 0.6008], ["O", 0.7321, 0.6236, 0.5997], ["O", 0.3283, 0.814, 0.3094], ["Ti", 0.786, 0.6418, 0.6801], ["Ti", 0.9268, 0.9801, 0.4019], ["Ti", 0.5068, 0.7295, 0.7063], ["O", 0.8249, 0.2392, 0.3893], ["O", 0.0441, 0.8381, 0.8508], ["O", 0.3381, 0.7578, 0.704], ["O", 0.1716, 0.0034, 0.756], ["O", 0.8754, 0.8047, 0.4172], ["Ti", 0.4973, 0.1783, 0.6586], ["O", 0.4412, 0.0102, 0.6095], ["Ti", 0.6476, 0.6091, 0.4834], ["Ti", 0.1332, 0.0195, 0.8274], ["O", 0.7612, 0.3889, 0.4601], ["Ti", 0.8716, 0.8044, 0.5687], ["O", 0.1164, 0.0594, 0.6296], ["O", 0.5611, 0.1085, 0.4558], ["O", 0.9196, 0.5864, 0.3899], ["O", 0.998, 0.3235, 0.7836], ["O", 0.9189, 0.7678, 0.7357], ["Ti", 0.8867, 0.3878, 0.5081], ["Ti", 0.1421, 0.495, 0.6065], ["O", 0.3617, 0.1844, 0.611], ["O", 0.2518, 0.5708, 0.7984], ["O", 0.2039, 0.6355, 0.4064], ["O", 0.3445, 0.15, 0.4273], ["Ti", 0.9945, 0.1365, 0.6299], ["O", 0.5941, 0.9152, 0.674], ["O", 0.0112, 0.0851, 0.8285], ["O", 0.6217, 0.3132, 0.3698], ["Ti", 0.4047, 0.4791, 0.3985], ["O", 0.3725, 0.7659, 0.8679], ["O", 0.1984, 0.4543, 0.5415], ["O", 0.5252, 0.0925, 0.7164], ["Ti", 0.4433, 0.9944, 0.2863], ["O", 0.2143, 0.6858, 0.6008], ["O", 0.5101, 0.7735, 0.7741], ["O", 0.5017, 0.5101, 0.5328], ["Ti", 0.1839, 0.5605, 0.4735], ["Ti", 0.7254, 0.3984, 0.7729], ["O", 0.0673, 0.9122, 0.5423], ["O", 0.0817, 0.0467, 0.3565], ["O", 0.2568, 0.4272, 0.4438], ["O", 0.3786, 0.9533, 0.7987], ["O", 0.7494, 0.2003, 0.5353], ["O", 0.7743, 0.9994, 0.4635], ["O", 0.1378, 0.7126, 0.7726], ["O", 0.1371, 0.8702, 0.4383], ["Ti", 0.5623, 0.2808, 0.4381], ["Ti", 0.5394, 0.8057, 0.4799], ["Ti", 0.4063, 0.1266, 0.7777], ["O", 0.7908, 0.9829, 0.3594], ["Ti", 0.9879, 0.7095, 0.7958], ["Ti", 0.5344, 0.093, 0.5281], ["O", 0.4469, 0.6989, 0.6181], ["O", 0.575, 0.2573, 0.8063], ["O", 0.7765, 0.061, 0.7634], ["Ti", 0.3128, 0.3441, 0.6849], ["O", 0.9684, 0.0436, 0.7021], ["O", 0.933, 0.8066, 0.638], ["O", 0.3267, 0.0133, 0.5233], ["O", 0.3427, 0.3341, 0.3516], ["O", 0.5931, 0.0614, 0.3318], ["O", 0.8694, 0.4207, 0.3002], ["O", 0.5422, 0.4447, 0.4381], ["O", 0.5795, 0.9453, 0.5368], ["O", 0.0632, 0.0986, 0.4584], ["O", 0.8466, 0.9588, 0.5869], ["O", 0.3137, 0.1435, 0.839], ["O", 0.0343, 0.5898, 0.4926], ["O", 0.985, 0.1865, 0.5506], ["O", 0.408, 0.608, 0.3506], ["Ti", 0.1218, 0.2733, 0.498], ["O", 0.1728, 0.2789, 0.7402], ["O", 0.1613, 0.3147, 0.634], ["H", 0.9261, 0.5118, 0.2843], ["H", 0.6557, 0.933, 0.2671], ["H", 0.3974, 0.0885, 0.2056], ["H", 0.6061, 0.9548, 0.2109], ["H", 0.4761, 0.0292, 0.8605], ["H", 0.6308, 0.1008, 0.8758], ["H", 0.3871, 0.6873, 0.8734], ["H", 0.4565, 0.8543, 0.8795]]}, "structure_after_r2scan": {"lattice_angstrom": [[11.0, 0.0, 0.0], [-5.5, 9.526, 0.0], [0.0, 0.0, 24.697]], "sites_fractional": [["Mo", 0.1907, 0.7034, 0.0382], ["S", 0.8568, 0.3691, 0.9742], ["S", 0.8578, 0.3705, 0.1008], ["Mo", 0.3578, 0.0376, 0.0385], ["S", 0.0248, 0.7035, 0.9748], ["S", 0.0234, 0.7023, 0.1012], ["Mo", 0.1909, 0.2039, 0.0378], ["S", 0.8585, 0.8712, 0.9749], ["S", 0.8572, 0.8688, 0.1015], ["Mo", 0.3572, 0.5368, 0.0375], ["S", 0.0234, 0.2026, 0.9746], ["S", 0.0254, 0.2048, 0.1014], ["Mo", 0.5241, 0.8704, 0.0387], ["S", 0.1905, 0.5372, 0.9743], ["S", 0.1908, 0.5362, 0.1009], ["Mo", 0.5243, 0.3706, 0.037], ["S", 0.1903, 0.0362, 0.9749], ["S", 0.1908, 0.0374, 0.1014], ["Mo", 0.6911, 0.7036, 0.0376], ["S", 0.3567, 0.37, 0.974], ["S", 0.3582, 0.3707, 0.1006], ["Mo", 0.8583, 0.0368, 0.0389], ["S", 0.5241, 0.7045, 0.9747], ["S", 0.524, 0.7025, 0.101], ["Mo", 0.6909, 0.2036, 0.0381], ["S", 0.3576, 0.8719, 0.976], ["S", 0.3568, 0.8699, 0.1017], ["Mo", 0.8574, 0.5365, 0.0374], ["S", 0.5242, 0.2026, 0.9742], ["S", 0.5247, 0.2059, 0.1008], ["Mo", 0.0241, 0.8696, 0.0383], ["S", 0.6915, 0.5375, 0.9739], ["S", 0.6906, 0.5365, 0.1005], ["Mo", 0.024, 0.37, 0.0376], ["S", 0.6925, 0.0363, 0.9762], ["S", 0.6909, 0.0373, 0.102], ["O", 0.5794, 0.9133, 0.2448], ["O", 0.6273, 0.6817, 0.6788], ["O", 0.6119, 0.0444, 0.864], ["Ti", 0.963, 0.1457, 0.7718], ["Ti", 0.6889, 0.0799, 0.7087], ["Ti", 0.8609, 0.3773, 0.663], ["Ti", 0.8056, 0.3843, 0.3756], ["O", 0.8739, 0.542, 0.6671], ["O", 0.4423, 0.4292, 0.6302], ["Ti", 0.4144, 0.3188, 0.5635], ["O", 0.5584, 0.6689, 0.4417], ["O", 0.3552, 0.6982, 0.4997], ["O", 0.1955, 0.894, 0.661], ["Ti", 0.7764, 0.0424, 0.5366], ["O", 0.8249, 0.6633, 0.5061], ["Ti", 0.3587, 0.7361, 0.3701], ["O", 0.0615, 0.456, 0.6854], ["O", 0.0018, 0.3532, 0.4741], ["O", 0.4501, 0.041, 0.2147], ["O", 0.3509, 0.0776, 0.3125], ["Ti", 0.1876, 0.0182, 0.4814], ["O", 0.6633, 0.4893, 0.7319], ["Ti", 0.0436, 0.9258, 0.6966], ["Ti", 0.1505, 0.4431, 0.7533], ["O", 0.3902, 0.2306, 0.7175], ["O", 0.3449, 0.5072, 0.7124], ["O", 0.7781, 0.3018, 0.731], ["Ti", 0.9597, 0.6981, 0.4486], ["O", 0.5345, 0.2718, 0.5305], ["O", 0.5058, 0.8666, 0.4155], ["Ti", 0.3185, 0.759, 0.7897], ["O", 0.6522, 0.7495, 0.5374], ["O", 0.2503, 0.2237, 0.5268], ["Ti", 0.2735, 0.1422, 0.3598], ["O", 0.6575, 0.2743, 0.6379], ["O", 0.9519, 0.4174, 0.589], ["Ti", 0.2143, 0.9855, 0.5987], ["O", 0.8442, 0.5203, 0.8193], ["O", 0.8455, 0.1716, 0.6585], ["Ti", 0.3573, 0.8132, 0.6408], ["Ti", 0.6873, 0.046, 0.391], ["Ti", 0.5465, 0.6174, 0.6052], ["O", 0.7197, 0.6135, 0.6026], ["O", 0.3315, 0.8114, 0.3104], ["Ti", 0.7741, 0.6315, 0.682], ["Ti", 0.9301, 0.978, 0.4034], ["Ti", 0.4947, 0.7201, 0.7102], ["O", 0.816, 0.2306, 0.3968], ["O", 0.0273, 0.8267, 0.8529], ["O", 0.3239, 0.7462, 0.7097], ["O", 0.154, 0.9935, 0.7604], ["O", 0.8743, 0.8021, 0.4191], ["Ti", 0.4872, 0.1694, 0.6635], ["O", 0.4326, 0.0025, 0.614], ["Ti", 0.6336, 0.5981, 0.4886], ["Ti", 0.1162, 0.0095, 0.8318], ["O", 0.7523, 0.3813, 0.4647], ["Ti", 0.8587, 0.7961, 0.5716], ["O", 0.106, 0.0533, 0.6344], ["O", 0.5471, 0.1, 0.462], ["O", 0.909, 0.5772, 0.3948], ["O", 0.99, 0.3173, 0.7887], ["O", 0.9066, 0.7571, 0.7383], ["Ti", 0.8813, 0.3854, 0.5128], ["Ti", 0.1377, 0.4906, 0.6109], ["O", 0.3517, 0.1767, 0.6158], ["O", 0.2457, 0.5634, 0.8049], ["O", 0.199, 0.6338, 0.4093], ["O", 0.3356, 0.1422, 0.4309], ["Ti", 0.9857, 0.1318, 0.6326], ["O", 0.581, 0.9069, 0.6781], ["O", 0.9928, 0.0739, 0.832], ["O", 0.6132, 0.3061, 0.3753], ["Ti", 0.398, 0.4738, 0.4019], ["O", 0.3991, 0.7943, 0.8678], ["O", 0.1921, 0.4507, 0.5454], ["O", 0.5181, 0.0869, 0.7211], ["Ti", 0.4457, 0.9919, 0.2865], ["O", 0.2028, 0.6804, 0.6054], ["O", 0.5004, 0.7622, 0.7778], ["O", 0.4866, 0.5022, 0.5377], ["Ti", 0.1764, 0.5566, 0.4759], ["Ti", 0.7102, 0.3895, 0.776], ["O", 0.056, 0.9069, 0.5458], ["O", 0.0842, 0.0395, 0.3584], ["O", 0.2493, 0.4215, 0.4472], ["O", 0.3574, 0.9418, 0.7993], ["O", 0.7426, 0.1954, 0.5388], ["O", 0.7635, 0.9893, 0.467], ["O", 0.1223, 0.6934, 0.7778], ["O", 0.133, 0.8621, 0.4435], ["Ti", 0.5531, 0.2725, 0.4436], ["Ti", 0.5336, 0.8016, 0.4834], ["Ti", 0.3893, 0.1168, 0.7832], ["O", 0.7942, 0.9818, 0.3615], ["Ti", 0.9736, 0.6977, 0.7987], ["Ti", 0.5268, 0.088, 0.5342], ["O", 0.43, 0.6875, 0.623], ["O", 0.5626, 0.2466, 0.8106], ["O", 0.7645, 0.058, 0.768], ["Ti", 0.3018, 0.3346, 0.6892], ["O", 0.9526, 0.0338, 0.7053], ["O", 0.9218, 0.7993, 0.6409], ["O", 0.3176, 0.0098, 0.5286], ["O", 0.3412, 0.33, 0.3548], ["O", 0.5941, 0.0569, 0.3329], ["O", 0.86, 0.4072, 0.3059], ["O", 0.5292, 0.4348, 0.4436], ["O", 0.5728, 0.9404, 0.5408], ["O", 0.0574, 0.0959, 0.4609], ["O", 0.8376, 0.9531, 0.5898], ["O", 0.2977, 0.1364, 0.8427], ["O", 0.0268, 0.5855, 0.4969], ["O", 0.9779, 0.1821, 0.5537], ["O", 0.4034, 0.6048, 0.3544], ["Ti", 0.1172, 0.2704, 0.5015], ["O", 0.1601, 0.2697, 0.7438], ["O", 0.1524, 0.3079, 0.6375], ["H", 0.9143, 0.4933, 0.2863], ["H", 0.6667, 0.9407, 0.2633], ["H", 0.3988, 0.0867, 0.2038], ["H", 0.6029, 0.9505, 0.2084], ["H", 0.5912, 0.1156, 0.8515], ["H", 0.685, 0.0522, 0.8397], ["H", 0.4427, 0.7383, 0.8744], ["H", 0.4781, 0.8952, 0.8686]]}, "definitions": "The barrier for holes is the channel's valence edge less the insulator's, and that for electrons is the insulator's conduction edge less the channel's. By our own rule, the glass's valence edge passes over one filled level for every 20 anions, which in oxides usually puts it 0.2 to 0.7 eV under the highest, and with nitrogen can put it further. Its conduction edge passes over up to as many empty levels that are spread over fewer than ten atoms.", "run_times": ["r²SCAN and HSE06 on the channel in our DFT code, 2 runs (3 to 12 atoms): 8 to 30 s each on 16 vCPUs (AMD EPYC, Intel Xeon).", "melt, quench and vibrations of the glass with PET-MAD, 6 runs (105 atoms): 1,273 to 3,228 s each on 4 vCPUs (AMD EPYC, Intel Xeon).", "r²SCAN relaxation of the glass in our DFT code, 6 runs (105 atoms): 143 to 1,404 s each on 16 vCPUs (AMD EPYC, Intel Xeon).", "levels of the glass in our DFT code, once with HSE06 and twice with dielectric-dependent PBE0, 6 runs (105 atoms): 282 to 732 s each on 16 vCPUs (AMD EPYC).", "melt and quench of the film with PET-MAD, 16 runs (126 atoms): 887 to 2,590 s each on 4 vCPUs (AMD EPYC, Intel Xeon).", "relaxation of the sheet on the film with PET-MAD and D3, 16 runs (162 atoms): 304 to 731 s each on 4 vCPUs (AMD EPYC, Intel Xeon).", "r²SCAN+rVV10 relaxation of the stack in our DFT code, 16 runs (162 atoms): 61 to 125 s each on 16 vCPUs (AMD EPYC, Intel Xeon)."]}